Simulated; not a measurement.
{"formula": "Tl2BrCl", "space_group": "Fm-3m", "property": "refractive index and optical absorption", "method": {"name": "r²SCAN with spin–orbit coupling, by independent particles, with the shift that would give HSE06's gap without the coupling, and without excitons, local fields or phonons", "program": "dft", "known_error": "In our tests it missed 15 measured gaps of compounds of Tl, Pb or Bi by 0.4 eV on average, mostly too low, and eight refractive indices were 4% too high."}, "notes": ["Each transition is smeared by 0.1 eV, which limits how well an onset is placed.", "In our tests on five halides of Tl or Pb, HSE06's gap with the coupling was 0.4 to 1.0 eV narrower than the measured one.", "The remaining notes are on the crystal's structure and ground state.", "Without spin–orbit coupling, the gap in r²SCAN+rVV10 of a halide of Tl or Pb is typically about 10% too narrow.", "With spin–orbit coupling a gap in r²SCAN+rVV10 is usually too narrow, so it needn't be nearer the real one than the gap without."], "caution": "Some of these results are doubtful; see the notes after them.", "values": {"refractive_index_at_long_wavelengths": 2.4, "electronic_permittivity": 5.74, "refractive_index_at_589_nm": 2.6, "abbe_number": null, "onset_of_direct_absorption_at_1_per_μm_eV": 2.34, "onset_above_band_gap_eV": 0.51, "onset_of_direct_absorption_at_10_per_μm_eV": 3.52, "direct_absorption_at_589_nm_per_μm": 0, "efficiency_of_an_ideal_solar_cell_0.5_μm_thick_by_direct_absorption_percent": 11.2}, "structure": {"cell": {"a": 7.746}, "sites": [["Tl", "8c", 0.25, 0.25, 0.25], ["Br", "4a", 0, 0, 0], ["Cl", "4b", 0.5, 0.5, 0.5]], "relaxed_in": "r²SCAN+rVV10", "starting_structure": "a calculated one from the Alexandria database"}, "ground_state": {"method": "r²SCAN+rVV10", "program": "dft", "energy_above_hull_meV_per_atom": 6, "magnetic_order": "none"}, "notes_on_the_results": {"notes": ["Every transition is moved up by 0.26 eV, which without the coupling would make the least direct gap 2.52 eV, as in HSE06. The coupling narrows r²SCAN's least direct gap by 0.20 eV, to 2.06 eV, which the shift makes 2.32 eV. It narrows r²SCAN's band gap by 0.69 eV, and the same change turns the 2.52 eV in HSE06 into 1.83 eV.", "Up to 9 eV, the mean ε₂, smoothed by 0.1 eV, has peaks of 10 at 4.9 eV, 8.8 at 6.3 eV and 4.2 at 7.9 eV.", "The index rises by 0.1785 from 656 to 486 nm, for an Abbe number of 8.9, which doesn't count, since the crystal absorbs at or near those wavelengths.", "Sunlight (AM1.5G) offers 18.8 mA/cm² above the band gap of 1.83 eV, of which a film 500 nm thick on a mirror, with no reflection at its front, absorbs 8.0 by direct transitions. With only the radiative loss of a perfect absorber with that gap, a film's efficiency would be 11.2%. With so indirect a gap a real film also absorbs with a phonon's help, as silicon does, and could be far more efficient.", "Without the coupling, by the same functional and shift, absorption would reach 1 per μm at 2.55 eV, which is 0.03 eV above its band gap of 2.52 eV; the index at 589 nm would be 2.50; a film's efficiency would be 11.1%."]}, "run_times": {"this_property": ["r²SCAN single point, 2 runs (4 atoms): 5 s (5×5×5 k-mesh) and 5 s (7×7×7 k-mesh) on 4 vCPUs (Intel Xeon).", "r²SCAN single point with band energies, 2 runs (4 atoms, 5×5×5 k-mesh): 5 s (bands at 4 k-points) and 9 s (bands at 33 k-points) on 4 vCPUs (Intel Xeon).", "HSE06 single point with band energies (4 atoms, 5×5×5 k-mesh, bands at 2 k-points): 12 s on 16 vCPUs (Intel Xeon).", "r²SCAN+SOC single point with band energies (4 atoms, 5×5×5 k-mesh, with a search for the band edges over many further k-points): 5 s on 16 vCPUs (Intel Xeon).", "r²SCAN+SOC single point with independent-particle optics (4 atoms, 5×5×5 k-mesh, 30×30×30 k-mesh for the optics, 84 bands): 70 s on 16 vCPUs (Intel Xeon).", "r²SCAN single point with independent-particle optics (4 atoms, 5×5×5 k-mesh, 30×30×30 k-mesh for the optics, 42 bands): 37 s on 16 vCPUs (Intel Xeon).", "r²SCAN single point with independent-particle optics (4 atoms, 5×5×5 k-mesh, 42 bands, k·p interpolation between the k-points): 19 s on 4 vCPUs (Intel Xeon).", "Together these used 36 vCPU-minutes."]}}